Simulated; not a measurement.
{"material": "amorphous Ge₄₃As₉Te₂₅Se₂₃", "nominal_atomic_percent": {"As": 9.0, "Ge": 43.0, "Se": 23.0, "Te": 25.0}, "how_its_cells_were_made": "A learned potential (a NEP) cooled 6 melts of about 100 atoms (starting temperature 1200 K) at 0.7 K/ps, under 0.3 GPa, and another, PET-MAD, annealed them. VASP, in r²SCAN+rVV10 without spin, then relaxed each glass's atoms and volume at 0 K. The melts were cooled under a load, which was chosen to bring six trial glasses near their measured densities. So fast a quench leaves more disorder than a real glass has, and the composition may really crystallise or unmix.", "cell": "Number 6 of 6. One cell's values scatter about the glass's.", "atoms_in_the_cell": {"As": 10, "Ge": 43, "Se": 23, "Te": 25}, "structure": {"method": "A learned potential's quench, last relaxed in r²SCAN+rVV10 by our DFT code.", "cubic_cell_side_angstrom": 14.278, "positions_angstrom": {"As": [[3.75, 8.19, 11.05], [4.18, 6.7, 0.12], [1.55, 7.15, 11.41], [5.0, 6.29, 12.11], [11.57, 4.02, 9.09], [6.52, 0.53, 9.86], [10.09, 4.95, 12.18], [12.23, 7.98, 13.23], [14.04, 11.16, 4.79], [8.83, 3.24, 1.12]], "Ge": [[14.22, 13.21, 11.08], [13.42, 4.16, 13.4], [1.83, 6.45, 13.77], [11.85, 11.36, 6.06], [13.89, 12.3, 2.64], [10.9, 7.69, 6.48], [0.56, 1.41, 10.94], [10.19, 12.68, 9.53], [10.96, 0.91, 2.78], [2.8, 12.33, 4.2], [4.4, 7.14, 8.87], [12.93, 9.14, 3.74], [4.08, 12.57, 8.46], [1.9, 6.32, 5.85], [12.33, 5.86, 11.95], [12.18, 0.08, 14.14], [6.94, 7.44, 13.09], [6.86, 4.53, 1.7], [6.28, 3.17, 3.73], [4.99, 13.64, 4.1], [10.83, 8.53, 9.02], [7.31, 6.98, 1.28], [4.24, 6.98, 3.31], [4.86, 3.77, 5.6], [5.8, 10.83, 2.18], [2.34, 1.8, 2.31], [11.47, 0.51, 6.49], [2.54, 2.98, 5.4], [0.8, 9.78, 0.37], [8.97, 7.09, 11.78], [11.76, 4.5, 6.7], [3.31, 9.61, 6.41], [7.18, 1.72, 13.85], [6.27, 9.77, 13.14], [12.71, 12.36, 9.28], [10.16, 3.28, 3.33], [3.77, 4.64, 9.02], [4.17, 1.12, 10.35], [3.37, 13.95, 12.16], [6.9, 12.97, 11.5], [10.26, 5.03, 0.37], [9.02, 4.49, 8.47], [7.36, 11.95, 6.04]], "Se": [[9.32, 12.85, 11.8], [12.99, 5.93, 9.67], [1.64, 0.9, 13.16], [9.56, 5.49, 6.09], [0.42, 7.42, 1.11], [13.41, 13.8, 7.46], [7.11, 12.59, 3.57], [1.92, 4.08, 3.39], [4.97, 1.37, 2.65], [2.28, 11.6, 7.14], [10.61, 9.46, 4.75], [12.33, 2.51, 5.47], [10.04, 14.02, 0.84], [12.42, 4.4, 1.24], [4.62, 6.16, 5.67], [10.72, 13.52, 4.56], [1.47, 4.08, 13.77], [3.58, 3.32, 11.03], [13.32, 0.52, 1.98], [12.83, 12.42, 12.95], [10.43, 9.01, 11.98], [6.03, 10.78, 10.99], [2.21, 7.92, 7.83]], "Te": [[5.84, 9.68, 6.86], [2.48, 0.52, 8.53], [13.1, 9.99, 8.21], [7.9, 10.89, 0.49], [8.28, 2.03, 4.82], [9.69, 0.76, 8.35], [7.77, 2.36, 11.24], [1.5, 4.11, 7.57], [13.09, 6.43, 5.5], [5.89, 3.5, 7.94], [5.68, 14.04, 6.62], [9.09, 10.56, 8.52], [8.07, 6.89, 9.34], [14.25, 9.23, 12.01], [2.53, 8.97, 4.0], [5.44, 13.51, 13.71], [2.03, 12.59, 1.61], [6.58, 8.42, 3.38], [3.91, 9.38, 0.15], [2.17, 11.78, 11.23], [12.45, 10.48, 1.38], [9.88, 7.24, 1.64], [1.62, 0.59, 4.72], [12.34, 1.97, 12.29], [5.19, 3.6, 14.24]]}}, "density": {"method": "The volume that VASP's r²SCAN+rVV10 gave after the learned potential's quench.", "known_error": "It was about 4% under the measured density in 32 chalcogenide glasses and films.", "g_per_cm3": 5.06}, "thermal_conductivity": {"method": "Calculated by the harmonic theory of Allen and Feldman, in r²SCAN+rVV10 without spin, by our plane-wave PAW DFT code. That relaxed the cell's atoms again at its volume, to 0.003 eV/Å, and found its force constants by perturbation theory, at 300 eV and Γ. They were interpolated to 4×4×4 wavevectors, with the long-ranged forces of the Born charges. A mode's diffusivity sums its couplings to the others by the heat flux, and we gave that sum's delta function a Gaussian's standard deviation of 0.38 meV, which is four spacings of the lower half of the modes. The modes have Bose–Einstein statistics, and the structure is frozen at every temperature. Anharmonicity, the long free paths of sound waves, any electrons' heat and a film's interfaces are left out.", "known_error": "It usually reads low, and it failed its check on changes. For about 35 chalcogenide glasses and films at room temperature, it gave a median of about 0.75 of the measured value, and 0.6 to 1.15 for eight in ten. Most bulk selenides read about 0.7, as did Ge₂Sb₂Te₅, the best-measured film, while one laboratory's films and two Te-rich glasses mostly read high. It followed the changes among bulk Ge–Ga–Se glasses, but among like tellurides it did worse than assuming none. Other temperatures are unchecked, and many such glasses soften or crystallise below 600 K.", "at_300_k_w_per_m_k": 0.162, "along_x_y_and_z_at_300_k_w_per_m_k": [0.146, 0.178, 0.162], "by_temperature_w_per_m_k": {"100 K": 0.147, "150 K": 0.156, "200 K": 0.159, "250 K": 0.161, "300 K": 0.162, "400 K": 0.163, "500 K": 0.164, "600 K": 0.164}}, "dielectric_response": {"method": "Perturbation theory in r²SCAN+rVV10 by our DFT code, on one shifted k-point, with the ions' part from the harmonic modes at Γ. One soft mode can dominate that part in a cell.", "known_error": "These weren't checked against measurements, and defect levels in a quenched cell's gap can inflate them. In 99 chalcogenide cells the electronic constant was a median 6% above that of a method in VASP, and the static one 9%. In this cell, the program warned that the k-points may be too few for this response.", "electronic_dielectric_constant": 13.2, "static_dielectric_constant": 19.9, "mean_born_charges_e": {"As": -0.26, "Ge": 1.91, "Se": -1.9, "Te": -1.43}}, "run_times": ["r²SCAN+rVV10 relaxation, perturbation theory with a field and Allen–Feldman sums in our DFT code (101 atoms): 1,079 s on 16 vCPUs (AMD EPYC)."]}